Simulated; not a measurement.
{"formula": "MnRuSi2", "space_group": "Pmma", "property": "magnetic ordering temperature, exchange couplings and magnons", "method": {"name": "r²SCAN linear response, with a classical Monte Carlo", "program": "The DFT code and UppASD 6.0.2"}, "notes": ["The spins are turned slightly, with all the electrons free to relax, and the energy is mapped on E = −Σ J e·e over pairs of unit vectors, so a positive J favours parallel spins.", "The Curie–Weiss temperature is much rougher than an ordering temperature, and can have the wrong sign where couplings compete.", "A coupling's neighbours are the number of such pairs that an atom of its first site has, on average.", "The remaining notes are on the crystal's structure and ground state.", "r²SCAN can give a metal moments that are too large, or that the real one lacks, and can choose the wrong order."], "caution": "Some of these results are doubtful; see the notes after them.", "structure": {"cell": {"a": 4.034, "b": 2.856, "c": 8.022}, "sites": [["Mn", "2e", 0.25, 0, 0.1207], ["Ru", "2e", 0.25, 0, 0.6281], ["Si", "2f", 0.25, 0.5, 0.3624], ["Si", "2f", 0.25, 0.5, 0.8854]], "relaxed_in": "r²SCAN", "starting_structure": "a calculated one from the Alexandria database"}, "values": {"curie_temperature_K": 156, "mean_field_temperature_K": 190, "curie_weiss_temperature_K": 190, "model_keeps_the_order": true, "magnon_bandwidth_meV": 189, "spin_wave_stiffness_meV_Å2": 449, "exchange_stiffness_pJ_per_m": 2.6, "mean_spins_with_what_they_induce_μB": {"Mn": 0.67}, "chief_couplings": [{"pair": "Mn–Mn", "distance_Å": 2.8, "neighbours": 2, "J_meV": 4.96}, {"pair": "Mn–Mn", "distance_Å": 2.86, "neighbours": 2, "J_meV": 5.43}, {"pair": "Mn–Mn", "distance_Å": 4.0, "neighbours": 4, "J_meV": 1.9}, {"pair": "Mn–Mn", "distance_Å": 4.03, "neighbours": 2, "J_meV": 2.24}, {"pair": "Mn–Mn", "distance_Å": 4.94, "neighbours": 4, "J_meV": 1.49}, {"pair": "Mn–Mn", "distance_Å": 5.71, "neighbours": 2, "J_meV": 1.94}, {"pair": "Mn–Mn", "distance_Å": 8.02, "neighbours": 2, "J_meV": 0.62}, {"pair": "Mn–Mn", "distance_Å": 9.42, "neighbours": 8, "J_meV": 0.17}]}, "ground_state": {"method": "r²SCAN", "program": "dft", "energy_above_hull_meV_per_atom": 141, "magnetic_order": "ferromagnetic"}, "notes_on_the_results": {"notes": ["In this calculation it is a metal.", "All of one atom's couplings add up to: Mn +49.2 meV. The model fades them out between 12 and 24 Å, and each sum is of the faded ones, though the chief couplings are given whole.", "In the model this order is stable against every small turn, so no spiral, canting or other order lies lower.", "Moments this small change their size as they turn, which the model leaves out, so the temperatures may be wrong by a factor of two or more.", "The magnons are from linear spin-wave theory without anisotropy. Their stiffness is the geometric mean of three principal values that run from 300 to 650 meV Å². The higher magnons would be broadened by the electrons' spin flips. The model holds these small moments at a fixed size, so its magnons may be far off.", "The response is on a k-mesh of 1,000 points, with a smearing of 0.1 eV.", "A metal's distant couplings converge slowly. In our test on 142 metals of up to 16 atoms, by the force theorem, a k-mesh 1.5 times as fine, with the couplings faded out by 36 Å, changed the mean-field temperature by a median 1%. It changed those stiffnesses and magnon speeds that we would give as values by a median 3%, and one in ten by over 14%, and it reversed the order's stability against small turns in 9 of the metals."]}, "run_times": {"this_property": ["r²SCAN single point (8 atoms, 180 k-points, spin-polarised, light settings): 11 s on 4 vCPUs (Intel Xeon).", "r²SCAN single point with exchange couplings (8 atoms, 1,000 k-points, spin-polarised): 5.6 min on 8 vCPUs (Intel Xeon).", "UppASD, classical Heisenberg Monte Carlo temperature scan with the model's ground state and spin waves (2 spins and 1,242 couplings per cell, supercells of some thousands of spins): 3.7 min on 4 vCPUs (Intel Xeon).", "Together these used 60 vCPU-minutes."]}}